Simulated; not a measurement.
{"formula": "NaCeBe2H8", "space_group": "R-3", "property": "electric field gradients and quadrupole couplings", "method": {"name": "r²SCAN", "program": "dft", "known_error": "In our tests on 74 crystals, none a known magnet or with a U, 83 quadrupole couplings lay typically 10% from the measured ones, but small ones can be far off, and in four salts with nearly degenerate d orbitals Fe's Mössbauer splittings were mostly 1.6 to 3 times too large."}, "notes": ["The gradients are for atoms at rest. Vzz is the tensor's principal value of largest size. A coupling is the size of eQVzz/h, for the isotope's tabulated quadrupole moment Q (Stone, IAEA, INDC(NDS)-0833, 2021). A site's number counts its element's sites in the structure's order.", "Spin–orbit coupling is left out, which can move the gradients at and beside Ce. In our tests it moved some heavy elements' by next to nothing, and Bi's in Bi₂Se₃ by over half.", "The gradients are those of the magnetic state, whose order, uneven filling of the orbitals or slight distortion can give a site a gradient or an asymmetry that the structure's symmetry forbids. Where it makes a site's atoms differ, the largest is given. An NQR line leaves out the hyperfine field of that order, which would split it.", "Our tests had no ²H.", "The remaining notes are on the crystal's structure and ground state.", "r²SCAN leaves the 4f electron of trivalent Ce at the Fermi level, which can make an insulator a metal. A partly filled 4f shell has several states in r²SCAN, and a calculation can end in one that is up to 0.1 eV per atom above the lowest.", "r²SCAN can choose the wrong magnetic order, or give one to a crystal that really has none."], "caution": "The crystal's structure or ground state is in some doubt; see the notes after the results.", "structure": {"cell": {"a": 4.519, "c": 20.007}, "sites": [["Na", "3a", 0, 0, 0], ["Ce", "3b", 0, 0, 0.5], ["Be", "6c", 0, 0, 0.2447], ["H", "6c", 0, 0, 0.1705], ["H", "18f", 0, 0.416, 0.0707]], "relaxed_in": "r²SCAN", "starting_structure": "a calculated one from the Alexandria database"}, "values": {"sites": {"Na": {"Vzz_1e21_V_per_m2": -0.087, "asymmetry": 0.0, "Vzz_axis": "along c", "isotope": "23Na", "quadrupole_coupling_size_MHz": 0.218, "highest_NQR_line_MHz": 0.109}, "Ce": {"Vzz_1e21_V_per_m2": null}, "Be": {"Vzz_1e21_V_per_m2": 0.45, "asymmetry": 0.0, "isotope": "9Be", "quadrupole_coupling_size_MHz": 0.576, "highest_NQR_line_MHz": 0.288}, "H1": {"Vzz_1e21_V_per_m2": 0.52, "asymmetry": 0.0, "isotope": "2H", "quadrupole_coupling_size_MHz": 0.036, "highest_NQR_line_MHz": 0.027}, "H2": {"Vzz_1e21_V_per_m2": 0.85, "asymmetry": 0.47, "isotope": "2H", "quadrupole_coupling_size_MHz": 0.059, "highest_NQR_line_MHz": 0.051}}}, "ground_state": {"method": "r²SCAN", "program": "dft", "energy_above_hull_meV_per_atom": 0, "magnetic_order": "ferromagnetic", "kind_of_order_is_decided_in_this_method": false}, "notes_on_the_results": {"notes": ["In 10²¹ V/m², Vzz comes out as −8.75 (asymmetry 0.00) at Ce. That isn't given as a value, since the f shell may be partly filled, and this calculation can't be relied on for which of its orbitals are filled.", "The remaining notes are on the crystal's structure and ground state.", "The magnetic order is undecided, since the lowest states are too close to rank with confidence.", "Beside the open 4f shell of trivalent Ce, the gap in r²SCAN usually opens at the 4f levels, and one of this size was typically a third of HSE06's in our tests."]}, "run_times": {"this_property": ["r²SCAN single point with electric field gradients (12 atoms, 338 k-points, spin-polarised): 14 s on 16 vCPUs (Intel Xeon)."]}}